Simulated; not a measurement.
{"formula": "La4Bi2AsSe", "space_group": "P2/m", "property": "Bader charges", "method": {"name": "r²SCAN+rVV10, with Bader's analysis of the density", "program": "our DFT code", "known_error": "In our tests on over 100 crystals, our DFT code's and VASP's mean charges of an element differed by 0.01 e in the median, and by about 0.3 e at most, in perchlorates, where our DFT code's match a calculation with all the electrons."}, "notes": ["A Bader charge is not an oxidation state: in a salt it's usually smaller, and in an alloy it also counts how the atoms share the space.", "Our own script averages the atoms' charges, and gives any maximum of the density on a bond between two like atoms of a non-metal or metalloid to those atoms.", "Electrons between the atoms, as in an electride, count as an atom's unless the density has a maximum there.", "The values leave out spin–orbit coupling."], "structure": {"cell": {"a": 7.8, "b": 4.506, "c": 7.816, "beta": 109.41}, "sites": [["La", "2m", 0.2405, 0, 0.7326], ["La", "2n", 0.2506, 0.5, 0.2649], ["Bi", "1a", 0, 0, 0], ["Bi", "1e", 0.5, 0.5, 0], ["As", "1f", 0, 0.5, 0.5], ["Se", "1g", 0.5, 0, 0.5]], "relaxed_in": "r²SCAN+rVV10", "starting_structure": "a calculated one from the Alexandria database"}, "values": {"mean_charges_e": {"La": 1.58, "Bi": -1.56, "As": -1.77, "Se": -1.44}, "mean_basin_volumes_Å3": {"La": 24.2, "Bi": 44.8, "As": 37.2, "Se": 35.4}}, "ground_state": {"method": "r²SCAN+rVV10", "program": "our DFT code", "energy_above_hull_meV_per_atom": 32, "magnetic_order": "none"}, "run_times": {"this_property": ["Our DFT code, r²SCAN+rVV10 single point with Bader charges (8 atoms, 336 k-points): 20 s on 16 vCPUs (AMD EPYC)."]}}